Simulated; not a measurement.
{"layers_of": "NO", "formula": "NO", "series": "Only the coverage changes.", "face": "Ru(0001)", "about": "Part of a network of reactions for the thermal atomic layer deposition of Ru on itself. The slab was cut from the crystal at rev-vdW-DF2's lattice (a = 2.711, c = 4.276 Å), and is 6.4 Å thick, with its lowest 50% of atoms held. In rev-vdW-DF2's tests of this slab with Cl, CO and an adatom, a finer k-mesh than the energies' moved an energy of adsorption by up to 0.01 eV (0.5%), a wider cell (where the site was the same) by 0.01 eV (0.6%), and more held layers by 0.07 eV (3.3%), where the percentages are of those energies' mean size.", "method": "Plane-wave PAW DFT in our DFT code. rev-vdW-DF2 made the structures and vibrations, from starts that learned potentials proposed, and r²SCAN+rVV10, optB88-vdW and RPBE are single points on those structures. optB88-vdW is close kin to rev-vdW-DF2, so their agreement shows little. RPBE has no dispersion, so it binds large fragments too weakly, to the slab and to each other. A star marks what is adsorbed. Energies are electronic, with no zero-point energy unless they say so. PET-MAD ran with D3 dispersion. The slab is Ru64, with its lowest 32 atoms held, in a cell of 1.02 nm² by 22.5 Å, with a dipole correction. Its k-mesh is 2×2 shifted for structures and 3×3 shifted for energies, which are extrapolated from a Gaussian smearing of 0.2 eV. Each energy had a search for lower electronic states. rev-vdW-DF2's also tested for a magnet, and the other methods have spin only where it found one. Each layer is the lowest that was found with every copy whole and touching the slab, and with no atom of the slab over about 1.8 Å from its site. It has to repeat with the cell, so an order that doesn't fit is missed. Copies may not come within bonding distance, of about 1.25 single bonds, except by metal, Si or B atoms, or as bare P. Nothing here tests a layer against breaking up, or against a compound of the film.", "known_errors": ["Against 9 binding energies of H, O and small molecules on Ru, Rh and Ir, derived from measurements, the mean absolute error was 0.33 eV (29% of the mean size) in rev-vdW-DF2, 0.49 (43%) in r²SCAN+rVV10, 0.33 (29%) in optB88-vdW and 0.29 (25%) in RPBE. In rev-vdW-DF2, all of them were too strong. RPBE's error is mostly that of NH₃ and two alkanes, which it binds too weakly or not at all. In rev-vdW-DF2, 7 differences between them of over 0.2 eV (0.61 on average) were 25% off, and 100% had the right sign. So rev-vdW-DF2 missed our pass mark (0.2 eV and 25%, with differences under 50% off and 85% right in sign). Trends between faces are barely tested. No measured case had a halogen, a precursor or a large ligand, or was on Mo or a compound.", "Against the 7 densest layers seen in vacuum on Ru and Rh, the mean absolute error was 0.10 of a layer (17% of the mean size) in rev-vdW-DF2, 0.14 (23%) in r²SCAN+rVV10, 0.10 (17%) in optB88-vdW and 0.08 (14%) in RPBE. Ours end where one more molecule binds by under 30 kT, partly at assumed temperatures, and Cl's and Br's were 56% and 31% too dense in rev-vdW-DF2, though slow sticking may limit the measured ones. Against 2 measured falls of binding with coverage on Ru, the mean absolute error was 0.18 eV (41% of the mean size) in rev-vdW-DF2, 0.15 (34%) in r²SCAN+rVV10, 0.18 (40%) in optB88-vdW and 0.07 (16%) in RPBE. So rev-vdW-DF2 met our pass mark (20% in the layers, and 0.2 eV and 50% in the falls). No measured case was of a large ligand, or on Mo or a compound.", "For 42 random fragments and faces, a search twice as long from another seed differed by 0.010 eV a copy on average over 216 counts (4% of their mean change with coverage), and 0.24 at worst, where no atom of the slab had moved by over 0.8 Å. Where one had, it was 0.037 eV a copy on average over 69 counts (11% of their mean change with coverage), and 0.23 at worst.", "In 54 random cases with no spin in the narrower cells, VASP's r²SCAN+rVV10 gave the changes in a copy's mean energy with coverage within 0.011 eV of this program's on average (2.4% of their mean size), and 0.05 eV at worst."], "search": "At each count the learned potential PET-MAD began 64 to 96 relaxations, of ordered and random arrangements and of changes to the lowest. Another learned potential also ranked the lowest, with short anneals. DFT relaxed up to 4 of each count, and a lower one may exist.", "reaction": "NO(g) → NO*", "how_to_read": "A further copy's energy is the mean for those added since the row before. Structures have z from the clean slab's highest atom. Only the last listed copy vibrates, with everything else still, and it needn't be a typical one.", "clean_face_in_rev-vdW-DF2": {"sides_Å": [[10.84, 0.0], [-5.42, 9.39]], "repeats_of_its_smallest_cell": 16, "work_function_eV": 5.3, "highest_atoms_Å": "Ru 0.01 1.56 -2.06; Ru -1.35 3.91 -2.06; Ru -2.70 6.26 -2.06; Ru -4.06 8.60 -2.06; Ru 2.72 1.56 -2.06; Ru 1.36 3.91 -2.06; Ru 0.01 6.26 -2.06; Ru -1.35 8.60 -2.06; Ru 5.43 1.56 -2.06; Ru 4.07 3.91 -2.06; Ru 2.72 6.26 -2.06; Ru 1.36 8.60 -2.06; Ru 8.14 1.56 -2.06; Ru 6.78 3.91 -2.06; Ru 5.43 6.26 -2.06; Ru 4.07 8.60 -2.06; Ru 1.36 0.78 0.00; Ru 0.00 3.13 0.00; Ru -1.35 5.48 0.00; Ru -2.71 7.82 0.00; Ru 4.07 0.78 0.00; Ru 2.71 3.13 0.00; Ru 1.36 5.48 0.00; Ru 0.00 7.82 0.00; Ru 6.78 0.78 0.00; Ru 5.42 3.13 0.00; Ru 4.07 5.48 0.00; Ru 2.71 7.82 0.00; Ru 9.49 0.78 0.00; Ru 8.13 3.13 0.00; Ru 6.78 5.48 0.00; Ru 5.42 7.82 0.00"}, "layers": [{"copies": 1, "per_nm²": 1.0, "each_further_copy_eV": {"rev-vdW-DF2": -2.86, "r²SCAN+rVV10": -2.9, "optB88-vdW": -2.79, "RPBE": -2.18, "range": "0.72 eV, 27% of their mean size (0.11 eV without RPBE)", "signs": "agree"}, "in_rev-vdW-DF2": {"copies_by_their_bonds": {"N to 3 Ru": 1}, "bonds_to_the_slab_Å": {"N–Ru": "2.04"}, "mean_bader_charge_e": -0.66, "work_function_eV": 5.58, "largest_move_of_a_slab_atom_Å": 0.1, "the_last_copy's_wavenumbers_cm-1": "141 143 330 384 393 1396", "structure_Å": "N 1.36 8.60 1.31; O 1.35 8.61 2.54"}}, {"copies": 4, "per_nm²": 3.9, "each_further_copy_eV": {"rev-vdW-DF2": -2.75, "r²SCAN+rVV10": -2.76, "optB88-vdW": -2.68, "RPBE": -2.06, "range": "0.70 eV, 27% of their mean size (0.08 eV without RPBE)", "signs": "agree"}, "mean_of_all_copies_eV": {"rev-vdW-DF2": -2.78, "r²SCAN+rVV10": -2.8, "optB88-vdW": -2.71, "RPBE": -2.09}, "in_rev-vdW-DF2": {"copies_by_their_bonds": {"N to 3 Ru": 4}, "bonds_to_the_slab_Å": {"N–Ru": "2.04 to 2.10"}, "to_the_nearest_other_copy_Å": "3.14", "mean_bader_charge_e": -0.58, "work_function_eV": 6.16, "largest_move_of_a_slab_atom_Å": 0.12, "the_last_copy's_wavenumbers_cm-1": "127 132 364 367 373 1512", "structure_Å": "N -4.06 8.60 1.36; O -4.05 8.49 2.58; N 4.07 3.91 1.36; O 4.17 3.96 2.58; N -1.35 3.91 1.36; O -1.45 3.97 2.57; N 1.36 2.34 1.55; O 1.36 2.34 2.75"}}, {"copies": 6, "per_nm²": 5.9, "each_further_copy_eV": {"rev-vdW-DF2": -2.48, "r²SCAN+rVV10": -2.47, "optB88-vdW": -2.42, "RPBE": -1.75, "range": "0.73 eV, 32% of their mean size (0.06 eV without RPBE)", "signs": "agree"}, "mean_of_all_copies_eV": {"rev-vdW-DF2": -2.68, "r²SCAN+rVV10": -2.69, "optB88-vdW": -2.61, "RPBE": -1.98}, "in_rev-vdW-DF2": {"copies_by_their_bonds": {"N to 3 Ru": 6}, "bonds_to_the_slab_Å": {"N–Ru": "2.03 to 2.15"}, "to_the_nearest_other_copy_Å": "2.84 to 3.18", "mean_bader_charge_e": -0.55, "work_function_eV": 6.42, "largest_move_of_a_slab_atom_Å": 0.16, "the_last_copy's_wavenumbers_cm-1": "119 205 289 358 492 1453", "structure_Å": "N 1.39 8.47 1.42; O 1.48 8.43 2.63; N -4.07 8.61 1.37; O -4.17 8.65 2.58; N 3.96 4.00 1.39; O 3.89 4.03 2.60; N -1.35 3.91 1.39; O -1.34 3.82 2.60; N -1.36 7.09 1.56; O -1.35 7.08 2.76; N 5.40 1.55 1.41; O 5.21 1.43 2.61"}}, {"copies": 8, "per_nm²": 7.9, "each_further_copy_eV": {"rev-vdW-DF2": -2.76, "r²SCAN+rVV10": -2.73, "optB88-vdW": -2.69, "RPBE": -2.13, "range": "0.63 eV, 24% of their mean size (0.07 eV without RPBE)", "signs": "agree"}, "mean_of_all_copies_eV": {"rev-vdW-DF2": -2.7, "r²SCAN+rVV10": -2.7, "optB88-vdW": -2.63, "RPBE": -2.02}, "in_rev-vdW-DF2": {"copies_by_their_bonds": {"N to 3 Ru": 7, "N to 1 Ru": 1}, "bonds_to_the_slab_Å": {"N–Ru": "1.77 to 2.11"}, "to_the_nearest_other_copy_Å": "3.10 to 3.22", "mean_bader_charge_e": -0.5, "work_function_eV": 6.49, "largest_move_of_a_slab_atom_Å": 0.26, "the_last_copy_is_bonded": "N to 1 Ru", "the_last_copy's_wavenumbers_cm-1": "65 71 408 414 495 1807", "structure_Å": "N 2.71 6.26 1.39; O 2.62 6.33 2.60; N 5.42 1.56 1.39; O 5.44 1.45 2.60; N 1.35 2.34 1.50; O 1.42 2.38 2.71; N -4.05 8.60 1.42; O -4.17 8.53 2.63; N 5.42 4.70 1.51; O 5.50 4.74 2.71; N -1.37 7.04 1.50; O -1.28 7.09 2.70; N -1.35 3.92 1.42; O -1.47 3.85 2.62; N 9.32 0.69 2.02; O 9.23 0.66 3.17"}}, {"copies": 10, "per_nm²": 9.8, "each_further_copy_eV": {"rev-vdW-DF2": -2.47, "r²SCAN+rVV10": -2.55, "optB88-vdW": -2.47, "RPBE": -1.7, "range": "0.85 eV, 37% of their mean size (0.08 eV without RPBE)", "signs": "agree"}, "mean_of_all_copies_eV": {"rev-vdW-DF2": -2.65, "r²SCAN+rVV10": -2.67, "optB88-vdW": -2.6, "RPBE": -1.95}, "in_rev-vdW-DF2": {"copies_by_their_bonds": {"N to 3 Ru": 7, "N to 1 Ru": 3}, "bonds_to_the_slab_Å": {"N–Ru": "1.77 to 2.14"}, "to_the_nearest_other_copy_Å": "3.08 to 3.10", "mean_bader_charge_e": -0.44, "work_function_eV": 6.33, "largest_move_of_a_slab_atom_Å": 0.25, "the_last_copy_is_bonded": "N to 3 Ru", "the_last_copy's_wavenumbers_cm-1": "136 193 280 343 440 1445", "structure_Å": "N 6.74 2.37 1.52; O 6.74 2.37 2.73; N 4.07 7.00 1.53; O 4.07 7.00 2.73; N 4.07 0.72 2.02; O 4.07 0.70 3.18; N 1.30 5.51 2.02; O 1.29 5.52 3.18; N -1.35 3.85 1.40; O -1.36 4.00 2.60; N -4.12 8.64 1.40; O -3.99 8.56 2.60; N 4.07 3.91 1.41; O 4.07 3.91 2.62; N 1.39 2.37 1.53; O 1.40 2.37 2.73; N 6.83 5.51 2.02; O 6.85 5.52 3.18; N 1.42 8.64 1.40; O 1.28 8.56 2.60"}}, {"copies": 12, "per_nm²": 11.8, "each_further_copy_eV": {"rev-vdW-DF2": -2.51, "r²SCAN+rVV10": -2.52, "optB88-vdW": -2.48, "RPBE": -1.68, "range": "0.84 eV, 37% of their mean size (0.04 eV without RPBE)", "signs": "agree"}, "mean_of_all_copies_eV": {"rev-vdW-DF2": -2.63, "r²SCAN+rVV10": -2.64, "optB88-vdW": -2.58, "RPBE": -1.91}, "in_rev-vdW-DF2": {"copies_by_their_bonds": {"N to 3 Ru": 8, "N to 1 Ru": 4}, "bonds_to_the_slab_Å": {"N–Ru": "1.77 to 2.10"}, "to_the_nearest_other_copy_Å": "3.13 to 3.16", "mean_bader_charge_e": -0.42, "work_function_eV": 6.41, "largest_move_of_a_slab_atom_Å": 0.26, "the_last_copy_is_bonded": "N to 3 Ru", "the_last_copy's_wavenumbers_cm-1": "179 179 340 399 400 1458", "structure_Å": "N 6.78 2.34 1.51; O 6.78 2.34 2.72; N 4.07 7.04 1.51; O 4.07 7.04 2.72; N -1.35 7.04 1.51; O -1.35 7.04 2.72; N 9.49 0.78 2.03; O 9.49 0.78 3.19; N 4.07 0.78 2.03; O 4.07 0.78 3.19; N 1.36 5.48 2.03; O 1.36 5.48 3.19; N -1.35 3.91 1.41; O -1.35 3.91 2.62; N -4.06 8.60 1.41; O -4.06 8.61 2.62; N 4.07 3.91 1.41; O 4.07 3.91 2.62; N 1.36 2.34 1.51; O 1.36 2.34 2.72; N 6.78 5.48 2.03; O 6.78 5.48 3.19; N 1.36 8.60 1.41; O 1.36 8.60 2.62"}}, {"copies": 14, "per_nm²": 13.8, "each_further_copy_eV": {"rev-vdW-DF2": -1.61, "r²SCAN+rVV10": -1.75, "optB88-vdW": -1.4, "RPBE": 0.01, "range": "1.76 eV, 148% of their mean size (0.35 eV without RPBE)", "signs": "too near zero to tell"}, "mean_of_all_copies_eV": {"rev-vdW-DF2": -2.49, "r²SCAN+rVV10": -2.52, "optB88-vdW": -2.41, "RPBE": -1.63}, "in_rev-vdW-DF2": {"copies_by_their_bonds": {"N to 3 Ru": 14}, "bonds_to_the_slab_Å": {"N–Ru": "2.03 to 2.11"}, "to_the_nearest_other_copy_Å": "2.63 to 2.93", "mean_bader_charge_e": -0.45, "work_function_eV": 6.96, "largest_move_of_a_slab_atom_Å": 0.17, "the_last_copy's_wavenumbers_cm-1": "207 233 362 491 496 1527", "structure_Å": "N 2.71 1.73 1.50; O 2.71 1.75 2.70; N 5.28 6.18 1.50; O 5.26 6.16 2.70; N 5.40 1.63 1.51; O 5.39 1.63 2.71; N 6.71 3.90 1.51; O 6.70 3.90 2.71; N 2.71 4.69 1.53; O 2.71 4.69 2.72; N 0.03 1.63 1.51; O 0.04 1.63 2.71; N 4.03 8.55 1.51; O 4.03 8.54 2.71; N 8.13 1.56 1.53; O 8.14 1.56 2.73; N -1.29 3.90 1.51; O -1.28 3.90 2.71; N 1.40 8.55 1.51; O 1.40 8.54 2.71; N -2.71 6.25 1.52; O -2.71 6.24 2.72; N -1.34 8.61 1.52; O -1.34 8.61 2.72; N -4.07 8.61 1.52; O -4.07 8.61 2.72; N 0.14 6.18 1.50; O 0.17 6.16 2.70"}}, {"copies": 16, "per_nm²": 15.7, "each_further_copy_eV": {"rev-vdW-DF2": -1.57, "r²SCAN+rVV10": -1.7, "optB88-vdW": -1.45, "RPBE": -0.3, "range": "1.40 eV, 112% of their mean size (0.25 eV without RPBE)", "signs": "agree"}, "mean_of_all_copies_eV": {"rev-vdW-DF2": -2.37, "r²SCAN+rVV10": -2.41, "optB88-vdW": -2.29, "RPBE": -1.47}, "in_rev-vdW-DF2": {"copies_by_their_bonds": {"N to 3 Ru": 16}, "bonds_to_the_slab_Å": {"N–Ru": "2.07"}, "to_the_nearest_other_copy_Å": "2.71", "mean_bader_charge_e": -0.45, "work_function_eV": 6.96, "largest_move_of_a_slab_atom_Å": 0.16, "the_last_copy's_wavenumbers_cm-1": "253 254 388 546 547 1539", "structure_Å": "N 2.71 1.56 1.51; O 2.71 1.56 2.71; N 5.42 6.26 1.51; O 5.42 6.26 2.71; N 5.42 1.56 1.51; O 5.42 1.56 2.71; N 6.78 3.91 1.51; O 6.78 3.91 2.71; N 2.71 6.26 1.51; O 2.71 6.26 2.71; N 0.00 1.56 1.51; O 0.00 1.56 2.71; N 4.07 8.61 1.51; O 4.07 8.61 2.71; N 8.13 1.56 1.51; O 8.13 1.56 2.71; N -1.35 3.91 1.51; O -1.35 3.91 2.71; N 1.36 8.61 1.51; O 1.36 8.61 2.71; N -2.71 6.26 1.51; O -2.71 6.26 2.71; N -1.35 8.61 1.51; O -1.35 8.61 2.71; N -4.07 8.61 1.51; O -4.06 8.61 2.71; N 0.00 6.26 1.51; O 0.00 6.26 2.71; N 1.36 3.91 1.51; O 1.36 3.91 2.71; N 4.07 3.91 1.51; O 4.07 3.91 2.71"}}], "denser_layers": "With 17 copies PET-MAD's relaxations left no such layer: two copies came within bonding distance (20 starts); a copy rose out of contact with the slab (12 starts). DFT didn't try that count. So the last row is where the search ended, and a real layer may saturate before or after it.", "unevenness": "In rev-vdW-DF2 these counts lie above patches of a thinner and a denser layer: 6 (0.27 eV a cell). Either the copies gather into islands, or the cell or the search missed a lower arrangement.", "whether_the_methods_agree_on_further_copies": {"margin_eV": 0.05, "on_each_member's_sign": {"agree": 7, "disagree": 0, "too_close_to_tell": 1}, "on_each_pair's_order": {"agree": 23, "disagree": 2, "too_close_to_tell": 3}}, "run_times": ["a search for a fragment's layers with the learned potential PET-MAD (104 atoms): 1,037 s on 16 vCPUs (AMD EPYC).", "anneals by molecular dynamics, and relaxations with a learned potential, and not DFT, 8 runs (66 to 96 atoms): 85 to 103 s each on one shared H100.", "relaxations with a learned potential, and not DFT, 8 runs (66 to 96 atoms): 1 to 2 s each on one shared H100.", "rev-vdW-DF2 relaxation of a slab in our DFT code, 32 runs (64 to 96 atoms): 29 to 107 s each on 16 vCPUs (AMD EPYC, Intel Xeon).", "rev-vdW-DF2 single point on a slab in our DFT code, with a search for lower electronic states, 10 runs (64 to 96 atoms): 16 to 310 s each on 16 vCPUs (AMD EPYC).", "r²SCAN+rVV10 single point on a slab in our DFT code, with a search for lower electronic states, 9 runs (64 to 96 atoms): 88 to 135 s each on 16 vCPUs (AMD EPYC).", "optB88-vdW single point on a slab in our DFT code, with a search for lower electronic states, 9 runs (64 to 96 atoms): 32 to 75 s each on 16 vCPUs (AMD EPYC).", "RPBE single point on a slab in our DFT code, with a search for lower electronic states, 9 runs (64 to 96 atoms): 24 to 33 s each on 16 vCPUs (AMD EPYC).", "rev-vdW-DF2 force constants of an adsorbate by finite differences in our DFT code, 8 runs (66 to 96 atoms): 120 to 200 s each on 16 vCPUs (AMD EPYC)."]}